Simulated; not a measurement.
{"formula": "Fe14O15", "space_group": "P-1", "property": "magnetic ground state among collinear orders", "method": {"name": "r²SCAN+U (U = 2.5 eV on Fe)", "program": "dft", "known_error": "On oxides and halides with a U in our tests, it told rightly whether a magnet has a net moment or is an antiferromagnet in 158 of 184, missed measured ordered moments by 0.3 μB on average, and gave an order to 10 of 11 that really have none. Its competing phases and elements may have used one too. Put on one zero, their energies agreed within 0.13 meV per atom in nine of ten, but about one magnetic run in fifty ended in another state."}, "notes": ["The moments are spins alone, and a site's is that within a sphere whose radius is about 0.4 of its atom's shortest bond.", "A label such as Fe3 counts that element's sites, in the structure's order.", "In our tests on oxides, the gap in r²SCAN with a U missed measured ones by 0.5 eV on average, and was about as often too wide as too narrow.", "With a U, an order of the d orbitals can distort a crystal far more than it really does."], "caution": "Some of these results are doubtful; see the notes after them.", "values": {"magnetic_order": "antiferromagnetic", "kind_of_order_is_decided_in_this_method": true, "net_moment_μB_per_formula_unit": 0.0, "site_moments_μB": {"Fe3": [3.94, -3.94], "Fe5": [3.39, -3.39], "Fe2": [3.39, -3.39], "Fe6": [3.4, -3.4], "Fe7": [3.4, -3.4], "Fe1": [3.38, -3.38], "Fe4": [3.38, -3.38], "O6": [0.1, -0.1], "O7": [0.05, -0.05], "O4": [0.04, -0.04], "O8": [0.06, -0.06], "O5": [0.09, -0.09], "O3": [0.06, -0.06], "O2": [0.05, -0.05]}, "list_of_orders_from_another_structure_or_filling": [{"order": "the ground state's order (spins opposed in half of the Fe–Fe pairs at 2.94 Å, half at 2.99 Å, half at 3.08 Å, all at 4.05 Å, all at 4.14 Å and all at 4.26 Å)", "energy_meV_per_magnetic_atom": -29}, {"order": "spins opposed in half of the Fe–Fe pairs at 2.94 Å, half at 2.99 Å, 1/3 at 3.08 Å, half at 4.05 Å, all at 4.14 Å and all at 4.26 Å", "energy_meV_per_magnetic_atom": -23}, {"order": "spins opposed in none of the Fe–Fe pairs at 2.94 Å, half at 2.99 Å, all at 3.08 Å, half at 4.05 Å, all at 4.14 Å and all at 4.26 Å", "energy_meV_per_magnetic_atom": -23}, {"order": "spins opposed in 1/4 of the Fe–Fe pairs at 2.94 Å, 1/4 at 2.99 Å, 1/3 at 3.08 Å, half at 4.05 Å, all at 4.14 Å and half at 4.26 Å", "energy_meV_per_magnetic_atom": -21}, {"order": "parallel spins", "energy_meV_per_magnetic_atom": 0}]}, "structure": {"cell": {"a": 6.807, "b": 6.823, "c": 8.019, "alpha": 114.44, "beta": 114.88, "gamma": 90.29}, "sites": [["Fe", "2i", 0.0416, 0.431, 0.6764], ["Fe", "2i", 0.1194, 0.304, 0.0007], ["Fe", "2i", 0.1605, 0.1682, 0.3208], ["Fe", "2i", 0.2441, 0.0412, 0.6729], ["Fe", "2i", 0.3023, 0.8813, 0.9974], ["Fe", "2i", 0.3706, 0.7602, 0.3264], ["Fe", "2i", 0.4302, 0.6312, 0.6736], ["O", "1a", 0, 0, 0], ["O", "2i", 0.0914, 0.8851, 0.3464], ["O", "2i", 0.112, 0.7311, 0.6503], ["O", "2i", 0.1723, 0.6104, 0.9893], ["O", "2i", 0.263, 0.4572, 0.333], ["O", "2i", 0.3322, 0.3256, 0.6382], ["O", "2i", 0.3756, 0.1692, 0.9831], ["O", "2i", 0.4564, 0.0817, 0.3306]], "relaxed_in": "r²SCAN+U (U = 2.5 eV on Fe)", "starting_structure": "a calculated one from the Materials Project"}, "ground_state": {"method": "r²SCAN+U", "program": "dft", "energy_above_hull_meV_per_atom": 29}, "notes_on_the_results": {"notes": ["By their coarse meshes of k-points, the list's energies can be several meV off.", "The runs in the list of orders had another structure, spin state or filling of the orbitals than the ground state, so their energies don't measure the coupling of its spins.", "The crystal's relaxation began in space group I4/m with 29 atoms in the primitive cell, and didn't keep that symmetry.", "The lowest calculated mixture of competing phases rests on the fitted energy of Fe, with which that metal's compounds are usually off by 0.1 eV for each of its atoms, and seldom by over 0.3. Alloys and other metal-rich compounds of Fe are left out in r²SCAN+U, and one of them might lower the mixture.", "Spins are parallel out to 2.92 Å, and opposed in all of the Fe5–Fe7 pairs at 2.94 Å and in none of the Fe2–Fe7 pairs at 2.95 Å. The pairs that O bridges at over 140° are Fe–O–Fe at 4.14 to 4.44 Å (164 to 180°), all opposed.", "This is the lowest state found from 82 collinear starts. The list's distances and energies, per Fe, are from rougher runs with fewer k-points, on the structure to which parallel spins first relaxed. With the two compared states relaxed and with the full k-points, this state lies 56 meV per Fe below parallel spins. The list leaves out further states, from −15.6 up. In the list, the states at −29, −21 and 0 are metals.", "Parallel spins gain 31 meV per Fe by a distortion that changes the crystal's symmetry, to which an opposed order led, and the comparison allows for that.", "The electrons with a U may settle in several states, and this is the lowest that a search found in this cell. The orbitals with a U have less symmetry than the starting structure, and the atoms were free to follow."]}}